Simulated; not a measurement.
{"formula": "GdCr3(BO3)4", "space_group": "R32", "property": "electronic permittivity and Born charges", "method": {"name": "HSE06 perturbation theory, with the ions held, on the structure from r²SCAN+U (U = 1 eV on Cr), in its magnetic order", "program": "dft", "known_error": "In our tests of HSE06 on 15 magnetic insulators, beside four in which it gave no value or didn't finish, the electronic permittivity was typically 6% from the measured one, and no crystal's mean error was much over 10%, except in two compounds of Eu, whose values were 20 and 51% too high."}, "notes": ["The indices and the reflectance, at normal incidence, hold well below the gap and above the vibrations, and the polarisability is by Clausius and Mossotti's relation. A single permittivity is a mean over directions, and the single index and the reflectance follow from the mean electronic permittivity. The principal indices are listed lowest first, and the birefringence is their spread.", "Tensors have x along a and y in the plane of a and b, and a Born tensor is that of the atom at its site's listed position, with a row for each direction of the field. An element's sites are numbered in the structure's order.", "The structure's stability wasn't tested in HSE06.", "The remaining notes are on the crystal's structure and ground state.", "In our tests on oxides, the gap in r²SCAN with a U missed measured ones by 0.5 eV on average, and was about as often too wide as too narrow.", "r²SCAN+U can choose the wrong magnetic order, or give one to a crystal that really has none."], "values": {"electronic_permittivity": 3.72, "refractive_index": 1.93, "principal_refractive_indices": [1.87, 1.959, 1.959], "birefringence": 0.089, "reflectance_below_the_gap": 0.101, "electronic_polarisability_Å3_per_formula_unit": 22.2, "electronic_permittivity_tensor": [[3.84, 0, 0], [0, 3.84, 0], [0, 0, 3.5]], "born_charges_e": [{"site": "Gd", "mean": 3.98, "tensor": [[3.97, 0, 0], [0, 3.97, 0], [0, 0, 3.98]]}, {"site": "Cr", "mean": 3.37, "tensor": [[3.31, 0, 0], [0, 3.18, 0.02], [0, -0.01, 3.62]]}, {"site": "B1", "mean": 2.6, "tensor": [[3.52, 0, 0], [0, 3.52, 0], [0, 0, 0.77]]}, {"site": "B2", "mean": 2.44, "tensor": [[3.09, 0, 0], [0, 3.21, 0.07], [0, 0.22, 1.03]]}, {"site": "O1", "mean": -1.99, "tensor": [[-3.08, 0, 0], [0, -1.36, -0.52], [0, -0.44, -1.52]]}, {"site": "O2", "mean": -2.0, "tensor": [[-2.95, 0, 0], [0, -1.52, -0.35], [0, -0.36, -1.52]]}, {"site": "O3", "mean": -2.01, "tensor": [[-2.06, -0.58, -0.66], [-0.54, -2.38, -0.05], [-0.61, -0.09, -1.59]]}]}, "structure": {"cell": {"a": 9.497, "c": 7.505}, "sites": [["Gd", "3a", 0, 0, 0], ["Cr", "9d", 0.4448, 0, 0], ["B", "3b", 0, 0, 0.5], ["B", "9e", 0.5567, 0, 0.5], ["O", "9e", 0.145, 0, 0.5], ["O", "9e", 0.4112, 0, 0.5], ["O", "18f", 0.0289, 0.8139, 0.1832]], "relaxed_in": "r²SCAN+U (U = 1 eV on Cr)", "starting_structure": "a calculated one from the Materials Project"}, "ground_state": {"method": "r²SCAN+U", "program": "dft", "energy_above_hull_meV_per_atom": 9, "magnetic_order": "ferromagnetic"}, "run_times": {"this_property": ["HSE06 single point (20 atoms, 3×3×3 k-mesh, spin-polarised): 24 s on 16 vCPUs (AMD EPYC).", "HSE06 DFPT permittivity and Born charges with their ground state (20 atoms, 3×3×3 k-mesh, further k-points of its own for the field's response, spin-polarised): 2.0 min on 32 vCPUs (AMD EPYC).", "Together these used 71 vCPU-minutes."]}}